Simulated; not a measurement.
{"formula": "BaNi4O8", "space_group": "R-3m", "property": "band gap", "method": {"name": "HSE06, without phonons or spin–orbit coupling", "program": "dft", "known_error": "In our tests on 44 magnetic insulators of 3d metals, HSE06 missed the measured gap, mostly an edge of absorption, by 0.7 eV on average, and was usually too wide."}, "notes": ["Whether the gap is direct is judged in the zone of the magnetic cell, which is twice as large as the crystal's primitive cell and folds its bands.", "HSE06 can hold up moments and open a false gap in a compound that is really a metal, as many with one d electron or a mixed valence are.", "The remaining notes are on the crystal's structure and ground state.", "r²SCAN+U can choose the wrong magnetic order, or give one to a crystal that really has none."], "values": {"band_gap_eV": 1.59, "gap_type": "indirect, but nearly direct", "least_direct_gap_eV": 1.61, "sizes_of_the_largest_moments_within_atomic_spheres_μB": {"Ni": 1.7}}, "structure": {"cell": {"a": 5.674, "c": 19.098}, "sites": [["Ba", "3a", 0, 0, 0], ["Ni", "3b", 0, 0, 0.5], ["Ni", "9d", 0.5, 0, 0.5], ["O", "6c", 0, 0, 0.2167], ["O", "18h", 0.1565, 0.8435, 0.1151]], "relaxed_in": "r²SCAN+U (U = 2.4 eV on Ni)", "starting_structure": "a calculated one from the Materials Project"}, "ground_state": {"method": "r²SCAN+U", "program": "dft", "energy_above_hull_meV_per_atom": 41, "band_gap_eV": 0.47, "magnetic_order": "antiferromagnetic"}, "run_times": {"this_property": ["HSE06 single point with band energies (26 atoms, 30 k-points, bands at 6 k-points, spin-polarised): 20 min on 16 vCPUs (AMD EPYC)."]}}